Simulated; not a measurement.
{"material": "amorphous Ti₀.₆Si₀.₄O₂ on SiGe", "family": "amorphous insulators on silicon, germanium and other cubic channels", "design": {"channel": "SiGe", "host": "Ti", "guest": "Si", "share": 0.4, "nitrogen": 0}, "what": "one cell of amorphous Ti₀.₆Si₀.₄O₂", "formula": "Ti21O70Si14", "method": "Quenched from the melt with the learned potential PET-MAD, which also gave the vibrations, and relaxed with its cell in r²SCAN (our DFT code). The gap with vibrations is from one snapshot, so its difference from the gap at rest is noisy. A gap is at Γ. It passes over one filled level for every 20 anions, and up to as many empty ones that are spread over fewer than ten atoms. The optical permittivity is from r²SCAN in VASP.", "check_against_measurements": {"summary": "This method failed its check, against internal photoemission from one group on 12 channels and photoemission from seven groups on silicon. Between channels, a change in the insulator's conduction edge over the channel's valence edge was 0.68 eV off (root mean square), where 0.5 was allowed and predicting no change gives 0.70. A change of insulator was 0.69 eV off for electrons, against 0.64, and 0.87 for holes, against 0.92. Without silica, both were about twice as far off as predicting no change. Against internal photoemission, the conduction edges of insulators other than silica lay 0.5 eV too low on silicon, on average, and 0.5 eV too high on germanium. Barriers for holes were 0.7 eV too high on average, and Al₂O₃'s and HfO₂'s on silicon 0.9 to 2.3 eV too high. Nine of the alloy channels weren't compared, SiGe among them. The channel's gap, which the barrier for electrons subtracts, is unchecked, as are the density, the permittivity and the bonds.", "properties": {}}, "caveats": ["By our own rule, a cell is partly crystallised if its cations' strongest Bragg peak is over half a perfect crystal's. Glassy ones have 0.15 to 0.4 of it, and some lie between.", "The hybrid's gaps of these glasses can miss those of real films by about 2 eV either way. Silica's is 9.9 eV against a measured 8.9 (Afanas'ev and Stesmans, 2000)."], "quench_ps": 13.8, "partly_crystallised": false, "density_g_cm3": 2.748, "optical_permittivity_zz": 3.315, "gap_ev": {"r2scan": 3.663, "hse06": 4.891, "dielectric_dependent_pbe0": 6.19, "dielectric_dependent_pbe0_with_vibrations": 6.011}, "cations": {"Si": {"anions_around": 4.0, "median_bond_angstrom": 1.624}, "Ti": {"anions_around": 4.952, "median_bond_angstrom": 1.848}}, "largest_force_left_ev_angstrom": 0.042, "structure_from_learned_potential": {"lattice_angstrom": [[11.452, 0.0, 0.0], [0.0, 11.452, 0.0], [0.0, 0.0, 11.452]], "sites_fractional": [["O", 0.526, 0.7374, 0.0074], ["O", 0.5093, 0.7855, 0.3834], ["O", 0.1036, 0.8259, 0.4192], ["O", 0.8144, 0.38, 0.5073], ["O", 0.9395, 0.5053, 0.7084], ["O", 0.3208, 0.3944, 0.9368], ["Si", 0.2234, 0.4211, 0.0386], ["Ti", 0.6064, 0.315, 0.0694], ["Ti", 0.7738, 0.9773, 0.5643], ["Si", 0.2083, 0.7735, 0.3433], ["Si", 0.941, 0.687, 0.0083], ["Si", 0.4325, 0.6658, 0.3813], ["Ti", 0.0073, 0.4331, 0.8492], ["O", 0.1287, 0.577, 0.827], ["O", 0.4972, 0.2469, 0.1597], ["O", 0.5503, 0.4561, 0.6484], ["Ti", 0.8865, 0.2139, 0.148], ["O", 0.2922, 0.8774, 0.2852], ["O", 0.4854, 0.577, 0.4749], ["Ti", 0.4517, 0.0017, 0.6297], ["O", 0.8095, 0.0812, 0.1823], ["O", 0.6824, 0.9427, 0.9983], ["Ti", 0.7975, 0.9187, 0.8908], ["Si", 0.4319, 0.4874, 0.5704], ["O", 0.8896, 0.7653, 0.7226], ["O", 0.9194, 0.9243, 0.5225], ["O", 0.942, 0.9415, 0.3005], ["O", 0.4107, 0.9357, 0.9498], ["O", 0.3178, 0.2166, 0.3565], ["O", 0.7114, 0.6223, 0.6785], ["Ti", 0.9931, 0.6427, 0.74], ["Ti", 0.6004, 0.3166, 0.7859], ["O", 0.1538, 0.6939, 0.2405], ["Ti", 0.884, 0.1514, 0.7884], ["O", 0.11, 0.3771, 0.7269], ["O", 0.0787, 0.7094, 0.0265], ["O", 0.6487, 0.2748, 0.3661], ["O", 0.4368, 0.2939, 0.7691], ["Si", 0.345, 0.2434, 0.4928], ["O", 0.0425, 0.1048, 0.771], ["O", 0.2526, 0.3257, 0.14], ["O", 0.029, 0.177, 0.0712], ["O", 0.4323, 0.6135, 0.2489], ["Ti", 0.6078, 0.1337, 0.441], ["O", 0.3153, 0.7516, 0.818], ["O", 0.9035, 0.0593, 0.923], ["O", 0.8876, 0.6484, 0.1342], ["Si", 0.6085, 0.5522, 0.741], ["O", 0.5137, 0.6394, 0.7926], ["O", 0.3328, 0.5426, 0.651], ["Si", 0.3372, 0.273, 0.8669], ["O", 0.5573, 0.467, 0.071], ["O", 0.3495, 0.0484, 0.7509], ["Ti", 0.4346, 0.9233, 0.361], ["O", 0.695, 0.8137, 0.8159], ["O", 0.9031, 0.2867, 0.2862], ["O", 0.3087, 0.0648, 0.1549], ["O", 0.5135, 0.0593, 0.3377], ["O", 0.3735, 0.9463, 0.505], ["O", 0.8839, 0.8118, 0.9696], ["Si", 0.7511, 0.7566, 0.6978], ["O", 0.7506, 0.8549, 0.2116], ["O", 0.9278, 0.2931, 0.8665], ["O", 0.6112, 0.2471, 0.9239], ["O", 0.7692, 0.1542, 0.5186], ["O", 0.6505, 0.4577, 0.8379], ["Ti", 0.2349, 0.6403, 0.7311], ["Ti", 0.3469, 0.2126, 0.2013], ["Ti", 0.624, 0.8406, 0.1034], ["Ti", 0.081, 0.1193, 0.9338], ["O", 0.093, 0.4107, 0.9884], ["O", 0.4916, 0.8747, 0.7166], ["Si", 0.1901, 0.6801, 0.1045], ["Ti", 0.3493, 0.9195, 0.108], ["O", 0.2008, 0.0144, 0.9451], ["Si", 0.8187, 0.2658, 0.588], ["O", 0.7294, 0.9973, 0.3885], ["Si", 0.8066, 0.9728, 0.2725], ["O", 0.1181, 0.6966, 0.6467], ["O", 0.7685, 0.5213, 0.3084], ["O", 0.3805, 0.3791, 0.5003], ["Si", 0.9654, 0.8524, 0.4099], ["O", 0.947, 0.228, 0.6347], ["O", 0.6479, 0.678, 0.1757], ["Ti", 0.4645, 0.7839, 0.8417], ["O", 0.9248, 0.5904, 0.9069], ["O", 0.799, 0.0175, 0.7319], ["O", 0.7165, 0.8309, 0.5842], ["O", 0.3799, 0.1634, 0.9484], ["O", 0.8888, 0.7354, 0.377], ["O", 0.4952, 0.9024, 0.1755], ["Ti", 0.7992, 0.6697, 0.2604], ["O", 0.7595, 0.3064, 0.1095], ["O", 0.2982, 0.6951, 0.4198], ["O", 0.2505, 0.5541, 0.0813], ["Ti", 0.117, 0.2342, 0.6835], ["Ti", 0.519, 0.611, 0.1155], ["Si", 0.3333, 0.0403, 0.8899], ["O", 0.2865, 0.7783, 0.0761], ["O", 0.2306, 0.2156, 0.573], ["O", 0.4612, 0.1719, 0.5359], ["O", 0.2047, 0.2195, 0.8382], ["O", 0.6035, 0.0257, 0.5744], ["O", 0.7401, 0.2632, 0.7102], ["Ti", 0.7785, 0.3676, 0.3529]]}, "structure_after_r2scan": {"lattice_angstrom": [[11.119, -0.122, 0.473], [-0.122, 11.532, -0.068], [0.473, -0.068, 11.889]], "sites_fractional": [["O", 0.534, 0.7422, 0.0173], ["O", 0.5119, 0.778, 0.361], ["O", 0.0947, 0.8131, 0.4193], ["O", 0.8331, 0.3743, 0.5074], ["O", 0.9302, 0.4933, 0.7511], ["O", 0.3262, 0.3905, 0.9265], ["Si", 0.2208, 0.4211, 0.0281], ["Ti", 0.6145, 0.3132, 0.0618], ["Ti", 0.7627, 0.9754, 0.5649], ["Si", 0.2038, 0.7687, 0.3352], ["Si", 0.9462, 0.7101, 0.0298], ["Si", 0.4312, 0.6582, 0.3608], ["Ti", 0.0407, 0.4093, 0.8261], ["O", 0.1252, 0.5643, 0.8268], ["O", 0.4939, 0.2491, 0.152], ["O", 0.5231, 0.4871, 0.6411], ["Ti", 0.8877, 0.2162, 0.1524], ["O", 0.291, 0.8808, 0.2899], ["O", 0.4783, 0.5713, 0.4503], ["Ti", 0.4468, 0.9588, 0.6403], ["O", 0.8131, 0.0843, 0.2043], ["O", 0.6881, 0.9465, 0.0024], ["Ti", 0.8046, 0.9081, 0.8905], ["Si", 0.4131, 0.5124, 0.5634], ["O", 0.8649, 0.7765, 0.7657], ["O", 0.9156, 0.9278, 0.5214], ["O", 0.9469, 0.9376, 0.3031], ["O", 0.4063, 0.9401, 0.9575], ["O", 0.3252, 0.2471, 0.3488], ["O", 0.6995, 0.6294, 0.6986], ["Ti", 0.9711, 0.6399, 0.7838], ["Ti", 0.6132, 0.2943, 0.7878], ["O", 0.149, 0.6945, 0.2345], ["Ti", 0.8979, 0.1305, 0.7596], ["O", 0.1287, 0.3725, 0.6938], ["O", 0.0902, 0.728, 0.0269], ["O", 0.6737, 0.2703, 0.3576], ["O", 0.4519, 0.2797, 0.7624], ["Si", 0.3518, 0.2633, 0.4807], ["O", 0.0577, 0.0836, 0.7417], ["O", 0.2468, 0.3331, 0.1302], ["O", 0.0181, 0.1735, 0.0559], ["O", 0.4365, 0.6026, 0.2339], ["Ti", 0.6115, 0.1393, 0.4407], ["O", 0.3042, 0.7521, 0.852], ["O", 0.9063, 0.0447, 0.8992], ["O", 0.9035, 0.6649, 0.1552], ["Si", 0.5862, 0.5489, 0.7445], ["O", 0.4969, 0.6238, 0.8282], ["O", 0.3194, 0.5957, 0.6331], ["Si", 0.3398, 0.2683, 0.8583], ["O", 0.5779, 0.4652, 0.0546], ["O", 0.3596, 0.0309, 0.7587], ["Ti", 0.4343, 0.9178, 0.3681], ["O", 0.6593, 0.8251, 0.8296], ["O", 0.9163, 0.3085, 0.272], ["O", 0.3032, 0.0722, 0.1577], ["O", 0.5158, 0.0535, 0.3505], ["O", 0.3716, 0.924, 0.5122], ["O", 0.8807, 0.8277, 0.9947], ["Si", 0.7301, 0.7649, 0.7186], ["O", 0.7488, 0.8588, 0.2198], ["O", 0.9671, 0.2585, 0.8455], ["O", 0.6204, 0.2387, 0.9237], ["O", 0.7678, 0.1529, 0.5206], ["O", 0.6392, 0.4438, 0.8135], ["Ti", 0.2261, 0.6645, 0.7478], ["Ti", 0.3362, 0.2243, 0.1961], ["Ti", 0.6346, 0.8445, 0.1075], ["Ti", 0.0657, 0.1231, 0.9154], ["O", 0.0925, 0.4021, 0.9769], ["O", 0.4776, 0.8306, 0.7128], ["Si", 0.1951, 0.685, 0.1014], ["Ti", 0.3562, 0.927, 0.1197], ["O", 0.1851, 0.0198, 0.933], ["Si", 0.8345, 0.2589, 0.5809], ["O", 0.7287, 0.9885, 0.4012], ["Si", 0.8089, 0.9707, 0.2821], ["O", 0.0956, 0.7297, 0.7036], ["O", 0.7637, 0.5259, 0.3152], ["O", 0.3456, 0.3969, 0.5221], ["Si", 0.9578, 0.8521, 0.4108], ["O", 0.9654, 0.2132, 0.6127], ["O", 0.6613, 0.6773, 0.1649], ["Ti", 0.4631, 0.7769, 0.8609], ["O", 0.9147, 0.6196, 0.933], ["O", 0.7933, 0.0136, 0.7225], ["O", 0.7108, 0.8297, 0.6031], ["O", 0.3706, 0.1631, 0.9409], ["O", 0.8679, 0.7418, 0.3868], ["O", 0.5025, 0.9163, 0.1756], ["Ti", 0.7916, 0.6746, 0.2702], ["O", 0.7674, 0.2963, 0.0973], ["O", 0.2915, 0.6874, 0.4], ["O", 0.2425, 0.5561, 0.0673], ["Ti", 0.1318, 0.2194, 0.6692], ["Ti", 0.5358, 0.6081, 0.1049], ["Si", 0.3291, 0.0351, 0.8939], ["O", 0.3022, 0.7804, 0.0873], ["O", 0.2465, 0.1918, 0.5576], ["O", 0.4833, 0.2178, 0.5068], ["O", 0.208, 0.2223, 0.8192], ["O", 0.5859, 0.029, 0.5819], ["O", 0.7648, 0.2557, 0.7096], ["Ti", 0.7934, 0.3764, 0.3591]]}, "run_times": ["r²SCAN and HSE06 on the channel's crystal in our DFT code (8 atoms): 40 s on 16 vCPUs (AMD EPYC).", "melt, quench and vibrations of the glass with PET-MAD, 6 runs (105 atoms): 3,016 to 3,149 s each on 4 vCPUs (AMD EPYC).", "r²SCAN relaxation of the glass in our DFT code, 6 runs (105 atoms): 225 to 812 s each on 16 vCPUs (AMD EPYC, Intel Xeon).", "levels of the glass in our DFT code, once with HSE06 and twice with dielectric-dependent PBE0, 6 runs (105 atoms): 251 to 456 s each on 16 vCPUs (AMD EPYC, Intel Xeon).", "melt and quench of the insulator on the channel with PET-MAD, 10 runs (230 atoms): 856 to 1,502 s each on 16 vCPUs (AMD EPYC).", "r²SCAN relaxation of the stack in our DFT code, 10 runs (230 atoms): 197 to 857 s each on 16 vCPUs (AMD EPYC, Intel Xeon)."]}